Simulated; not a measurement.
{"formula": "CaPtBr5", "space_group": "C2/c", "property": "plasma frequency and Fermi velocity", "method": {"name": "r²SCAN+rVV10", "program": "The DFT code and BoltzTraP2 26.3.1", "known_error": "In our tests on 28 metals, its plasma frequencies missed the measured ones by 13% in the median and were mostly too high, most of all in the magnets Fe and FeSn, at 1.7 and 2.6 times the measured."}, "caution": "Some of these results are doubtful; see the notes after them.", "values": {"plasma_frequency_eV": null, "rms_fermi_velocity_1e5_m_per_s": null, "resistivity_times_mean_free_path_1e-16_ohm_m2": null}, "structure": {"cell": {"a": 9.52, "b": 9.25, "c": 9.842, "beta": 110.17}, "sites": [["Ca", "4e", 0, 0.0598, 0.25], ["Pt", "4c", 0.25, 0.25, 0], ["Br", "4e", 0, 0.7488, 0.25], ["Br", "8f", 0.0795, 0.3208, 0.1266], ["Br", "8f", 0.2065, -0.0064, 0.0437]], "relaxed_in": "r²SCAN+rVV10", "starting_structure": "a calculated one from the Alexandria database"}, "ground_state": {"method": "r²SCAN+rVV10", "program": "dft", "energy_above_hull_meV_per_atom": 44, "magnetic_order": "none"}, "notes_on_the_results": {"notes": ["The sums over the Fermi surface are at 300 K, without spin–orbit coupling. The plasma frequency is Drude's, unscreened. All electrons are taken to have one mean free path λ, which isn't calculated. Correlations that make electrons heavier are left out. The figures below failed a check, so they are only a guide, and aren't given as values.", "The plasma frequency is 2.87 eV along [101], 0.69 along [10−1] and 0.10 along b, with a root mean square of 1.71. The root-mean-square velocity is 7.01 × 10⁵ m/s. On their own k-mesh, these sums have 0.066 states per eV and atom at the Fermi level.", "The resistivity times λ is 49.6 × 10⁻¹⁶ Ω m² along [101], 445 along [10−1] and 20000 along b, with a harmonic mean of 134. A product of over 999 isn't given as a value, since it is only rough, and the k-mesh's noise can make it far too low.", "These figures aren't settled: between the two densest k-meshes that were used, the lowest, the middle and the highest plasma frequency differ by 0.53, 0.48 and 0.45 eV, and their root mean square by 15%.", "These figures fail our check of the slopes at some points, where the interpolated ones are about 31% too shallow.", "The remaining notes are on the crystal's structure and ground state.", "The ground state's bands, in r²SCAN+rVV10, touch or overlap only slightly, and that functional can close a real gap."]}, "run_times": {"this_property": ["r²SCAN+rVV10 single point with band energies, 30 runs (14 atoms, 128 k-points): from 17 s (bands at 57 k-points) to 71 s (bands at 590 k-points) on 16 vCPUs (Intel Xeon), summing to 20 min.", "BoltzTraP2, band interpolation and Boltzmann transport, 5 runs (14 atoms, 2 bands): from 3 s (57 irreducible k-points) to 51 s (2,952 irreducible k-points) on 4 vCPUs (AMD EPYC), summing to 71 s.", "BoltzTraP2, band interpolation and Boltzmann transport (14 atoms, 2 bands, 8,809 irreducible k-points): 3.4 min on 32 vCPUs (AMD EPYC).", "Together these used 7.2 vCPU-hours."]}}